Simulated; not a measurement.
{"formula": "LaAgSn2", "space_group": "P4/nmm", "property": "optical response and colour of a metal", "method": {"name": "r²SCAN", "program": "dft", "known_error": "In our tests on 21 metals, its reflectance near 633 nm missed the measured one by 4 percentage points in the median, but by 19 to 28 in copper, TiN and AuAl₂, and in an earlier test by 38 in VN."}, "notes": ["The spectrum is that of independent particles, without local fields or spin–orbit coupling. The free electrons' damping isn't calculated, but taken as 0.1 eV. The transitions between bands are smeared by 0.1 eV, and their lifetimes, which would smooth peaks and dips, are left out.", "A reflectance is a flat surface's at normal incidence, and the colour is that of its mirror reflection in daylight. They and ε are means over polarisations. The film is free-standing and has that mean ε, and the sunlight is AM1.5G. The sphere is far smaller than the wavelength, and a value for a range is a mean over photon energy.", "r²SCAN puts the filled d bands of Ag too high, so any transitions from them begin too low, in a true metal by some tenths of an eV. r²SCAN misplaces the f levels of La, so the transitions from or to them are unreliable.", "The lowest plasmon is taken as the first energy at which ε₁ rises through zero with an ε₂ under 2, or under 5 if that zero is sharp. The strongest peak of energy loss can lie far higher. Over 8 eV ε₁ often grazes zero, so the plasmon can be many eV wide, and another zero could have counted. Its energy hasn't been tested against measurement."], "structure": {"origin_choice": 2, "cell": {"a": 4.572, "c": 10.172}, "sites": [["La", "2c", 0.25, 0.25, 0.2451], ["Ag", "2a", 0.75, 0.25, 0], ["Sn", "2b", 0.75, 0.25, 0.5], ["Sn", "2c", 0.25, 0.25, 0.8276]], "relaxed_in": "r²SCAN", "starting_structure": "a calculated one from the Alexandria database"}, "values": {"unscreened_plasma_energy_of_free_electrons_eV": 4.23, "least_unscreened_plasma_energy_over_polarisations_eV": 2.62, "polarisation_of_plasmon_and_onset": "across c", "lowest_plasmon_eV": 12.62, "interband_onset_eV": null, "reflectance_percent": {"450 nm": 48, "550 nm": 50, "633 nm": 52, "650 nm": 54}, "permittivity_at_633_nm": {"ε1": -3.4, "ε2": 12}, "interband_ε2": {"0.5 eV": 82, "0.75 eV": 62, "1 eV": 39, "1.25 eV": 24, "1.5 eV": 16, "2 eV": 12, "3 eV": 10, "5 eV": 6.2}, "plasmonic_quality_−ε1/ε2_at_633_nm": 0.28, "colour_CIELAB": {"L*": 76, "a*": 0, "b*": 2, "C*": 2}, "sunlight_absorbed_by_an_opaque_piece_percent": 37, "daylight_through_a_10_nm_film_percent": 33, "width_of_hyperbolic_range_eV": 0.0, "absorption_of_a_small_sphere_in_water_um2_per_um3": {"400 to 700 nm": 22, "700 to 1350 nm": 5.5}, "mean_interband_ε2_from_800_to_2500_nm": 41}, "ground_state": {"method": "r²SCAN", "program": "dft", "energy_above_hull_meV_per_atom": 85, "magnetic_order": "none"}, "notes_on_the_results": {"notes": ["The free electrons' plasma energy is 4.23 eV (4.8 across c and 2.6 along c). The plasmon is given for light polarised across c, where the crystal conducts best. That polarisation's ε₁ first rises through zero at 3.59 eV, but with an ε₂ of 9.1 that is too damped to count as a plasmon. The lowest zero that is sharp, or has little loss, is the plasmon at 12.62 eV.", "For light polarised across c, the ε₂ of the transitions between bands is already over 1 at 0.3 eV, the lowest energy that is looked at, so no onset is given. A clear window, in which it stays under 1 just above the plasmon, is looked for only where the plasmon lies under 5 eV.", "At 633 nm, depending on the polarisation, it reflects 53% across c and 50% along c, a contrast of 3 points.", "The absorption of a small sphere of it in water has no strong, clear peak between 0.5 and 5 eV, but rises to 86 μm² per μm³ by 5 eV. The sphere's plasmon needs ε₁ near −3.5 and a small ε₂.", "From 2.78 eV to 3.20 eV, ε₁ is negative for one polarisation and positive for another, and that is the widest of several such stretches. But to count as hyperbolic it has to be larger in size than ε₂ in both, and no such range is 0.05 eV wide. Within that stretch it comes nearest at 3.00 eV, where ε is −3.3 + 11i across c and 1.6 + 10i along c."]}, "run_times": {"this_property": ["r²SCAN single point with independent-particle optics (8 atoms, 294 k-points, 147-point k-mesh for the optics, 143 bands, k·p interpolation between the k-points): 3.0 min on 4 vCPUs (Intel Xeon)."]}}